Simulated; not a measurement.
{"material": "amorphous Zn₇₄Sn₂₆ oxide", "nominal_atomic_percent": {"O": 55.75, "Sn": 11.5, "Zn": 32.74}, "how_its_cells_were_made": "The learned potential PET-MAD-S 1.6 cooled 6 melts of about 100 atoms (starting temperature 3000 to 3600 K) at 66 to 240 K/ps, with its pressure corrected to DFT's, to 45% of their starting temperature, and then to 300 K in a few ps. VASP, in r²SCAN+rVV10 without spin, then relaxed each glass's atoms and volume at 0 K. Springs kept the hot anions from pairing. So fast a quench leaves more disorder than a real glass has, and the composition may really crystallise or unmix.", "cell": "Number 3 of 6. One cell's values scatter about the glass's.", "atoms_in_the_cell": {"O": 54, "Sn": 11, "Zn": 32}, "structure": {"method": "A learned potential's quench, last relaxed in r²SCAN+rVV10 by our DFT code.", "cubic_cell_side_angstrom": 10.501, "positions_angstrom": {"O": [[3.61, 8.73, 2.27], [0.97, 2.77, 4.34], [5.54, 1.77, 7.87], [8.35, 0.12, 8.64], [8.24, 3.88, 3.5], [2.51, 4.82, 5.85], [6.79, 1.92, 5.44], [10.17, 5.48, 10.03], [10.25, 9.2, 6.45], [9.53, 0.87, 4.49], [7.08, 1.49, 2.86], [1.17, 5.38, 2.17], [3.15, 6.33, 3.63], [4.74, 3.14, 10.2], [0.06, 1.19, 9.71], [10.43, 6.39, 7.41], [6.85, 9.75, 6.06], [9.68, 8.07, 9.91], [10.41, 3.34, 7.38], [4.42, 7.48, 8.76], [6.84, 7.58, 0.75], [7.32, 4.91, 0.5], [5.16, 7.05, 5.99], [5.47, 4.71, 8.02], [2.05, 7.77, 5.94], [1.41, 0.52, 2.29], [4.29, 1.21, 2.63], [2.95, 0.33, 10.1], [7.67, 5.03, 6.09], [4.15, 5.54, 0.76], [9.73, 2.72, 1.53], [1.3, 1.08, 6.91], [7.9, 3.47, 8.25], [0.52, 8.22, 3.69], [2.31, 5.88, 8.56], [3.09, 3.42, 3.23], [4.04, 1.65, 5.2], [8.48, 7.49, 5.04], [10.4, 5.57, 4.69], [3.74, 9.99, 7.18], [9.22, 9.89, 1.62], [2.87, 3.15, 8.13], [1.73, 8.81, 8.53], [6.65, 9.33, 3.37], [2.19, 10.14, 4.65], [5.52, 9.78, 9.8], [7.46, 2.01, 10.5], [5.17, 3.98, 5.26], [1.61, 7.78, 0.64], [8.92, 6.72, 2.13], [5.59, 3.8, 2.34], [2.03, 3.18, 0.48], [6.41, 6.34, 3.51], [7.57, 6.85, 8.65]], "Sn": [[1.77, 9.73, 6.61], [10.46, 7.4, 5.59], [2.55, 1.41, 3.78], [3.7, 9.3, 9.05], [8.45, 6.51, 10.5], [0.83, 7.1, 9.26], [1.72, 4.8, 4.01], [6.5, 3.4, 6.77], [5.57, 2.46, 3.85], [3.8, 3.61, 1.36], [8.27, 5.72, 4.1]], "Zn": [[6.41, 6.3, 7.24], [1.26, 2.12, 8.52], [5.31, 0.42, 6.42], [3.84, 4.82, 9.16], [8.95, 2.06, 9.04], [8.5, 9.68, 7.02], [5.94, 5.94, 1.63], [3.53, 3.2, 6.31], [6.21, 8.01, 9.45], [1.31, 4.69, 7.36], [0.84, 1.68, 0.89], [3.92, 1.79, 9.11], [0.35, 4.25, 0.86], [7.58, 3.39, 1.71], [0.3, 7.15, 2.08], [7.89, 8.47, 2.17], [10.44, 10.05, 3.32], [9.65, 9.95, 10.0], [9.65, 2.58, 3.47], [3.06, 6.83, 1.65], [7.63, 0.33, 4.45], [6.48, 8.13, 4.95], [2.59, 8.27, 3.99], [6.51, 3.77, 9.67], [4.81, 5.76, 4.52], [6.58, 0.75, 9.25], [8.22, 0.96, 1.4], [5.09, 9.94, 2.5], [3.46, 6.89, 7.04], [10.46, 1.99, 5.92], [2.34, 9.69, 1.14], [9.11, 4.9, 7.49]]}}, "density": {"method": "The volume that VASP's r²SCAN+rVV10 gave after the learned potential's quench.", "known_error": "It was 4% from the measured density (root mean square) in 45 oxide glasses and dense films.", "g_per_cm3": 6.11}, "thermal_conductivity": {"method": "Calculated by the harmonic theory of Allen and Feldman, in r²SCAN+rVV10 without spin, by our plane-wave PAW DFT code. That relaxed the cell's atoms again at its volume, to 0.003 eV/Å, and found its force constants by perturbation theory, at 500 eV and Γ. They were interpolated to 4×4×4 wavevectors, with the long-ranged forces of the Born charges. A mode's diffusivity sums its couplings to the others by the heat flux, and we gave that sum's delta function a Gaussian's standard deviation of 1 meV, which is four spacings of the lower half of the modes. The modes have Bose–Einstein statistics, and the structure is frozen at every temperature. Anharmonicity, the long free paths of sound waves, any electrons' heat and a film's interfaces are left out.", "known_error": "It usually reads low, and it failed its check on films. For about 55 bulk oxide glasses at room temperature, it gave a median 0.8 of the measured value, and 0.65 to 1.1 for eight in ten. About a quarter of those were measured as diffusivities, which we multiplied by our own heat capacities. For 19 oxide and nitride films the median was 0.8 too, but that range was 0.5 to 1.6, and it predicted the changes between one laboratory's films no better than assuming none. In–Zn and In–Ga–Zn oxides read 0.45 to 0.75, and no oxide of Hf or Zr could be checked. Other temperatures are nearly unchecked, and the cold values can be much lower still, as Si₃N₄'s was at 100 K.", "at_300_k_w_per_m_k": 0.835, "along_x_y_and_z_at_300_k_w_per_m_k": [0.857, 0.855, 0.791], "by_temperature_w_per_m_k": {"100 K": 0.473, "150 K": 0.62, "200 K": 0.72, "250 K": 0.788, "300 K": 0.835, "400 K": 0.89, "500 K": 0.92, "600 K": 0.938}}, "dielectric_response": {"method": "Perturbation theory in r²SCAN+rVV10 by our DFT code, on a shifted 2×2×2 mesh, with the ions' part from the harmonic modes at Γ. One soft mode can dominate that part in a cell.", "known_error": "These weren't themselves checked against measurements. In 356 oxide cells both constants were a median 2% above those of a method in VASP, whose static constant erred by about 25% against measured oxides. That one was 1.6 to 1.8 times too high for five of nine films with much La or Zr, and only 0.4 to 0.6 of the four highest measured constants, those of Nb₂O₅, SrTa₂O₆, LaLuO₃ and a bismuth borate.", "electronic_dielectric_constant": 4.34, "static_dielectric_constant": 14.4, "mean_born_charges_e": {"O": -2.09, "Sn": 3.96, "Zn": 2.16}}, "notes_on_the_results": {"remarks": ["1 of the 6 melts showed Bragg peaks at first, and ended amorphous only when cooled again, faster."]}, "run_times": ["r²SCAN+rVV10 relaxation, perturbation theory with a field and Allen–Feldman sums in our DFT code (97 atoms): 508 s on 16 vCPUs (AMD EPYC)."]}